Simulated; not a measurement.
{"formula": "La2Mg4FeCu", "space_group": "Amm2", "property": "magnetic ordering temperature, exchange couplings and magnons", "method": {"name": "r²SCAN linear response, with a classical Monte Carlo", "program": "The DFT code and UppASD 6.0.2"}, "notes": ["These values belong to the calculated collinear order, which may well not be the real one, and another order would have others.", "The spins are turned slightly, with all the electrons free to relax, and the energy is mapped on E = −Σ J e·e over pairs of unit vectors, so a positive J favours parallel spins.", "The Curie–Weiss temperature is much rougher than an ordering temperature, and can have the wrong sign where couplings compete.", "A coupling's neighbours are the number of such pairs that an atom of its first site has, on average.", "An element's sites are numbered as they come in the structure.", "The remaining notes are on the crystal's structure and ground state.", "r²SCAN puts the magnetic metals Cr, Fe and Co too low in energy beside many of their compounds, so one that has been made can seem unstable, most of all where that element is among its competing phases.", "r²SCAN can give a metal moments that are too large, or that the real one lacks, and can choose the wrong order."], "caution": "Some of these results are doubtful; see the notes after them.", "structure": {"cell": {"a": 8.32, "b": 4.419, "c": 10.233}, "sites": [["La", "2a", 0, 0, 0], ["La", "2b", 0.5, 0, 0.1082], ["Mg", "4c", 0.1965, 0, 0.7079], ["Mg", "4c", 0.3043, 0, 0.3983], ["Fe", "2a", 0, 0, 0.2709], ["Cu", "2b", 0.5, 0, 0.8199]], "relaxed_in": "r²SCAN", "starting_structure": "a calculated one from the Open Quantum Materials Database"}, "values": {"curie_temperature_K": 256, "mean_field_temperature_K": 340, "curie_weiss_temperature_K": 340, "model_keeps_the_order": true, "magnon_bandwidth_meV": 141, "mean_spins_with_what_they_induce_μB": {"Fe": 1.93}, "chief_couplings": [{"pair": "Fe–Fe", "distance_Å": 4.42, "neighbours": 2, "J_meV": 9.4}, {"pair": "Fe–Fe", "distance_Å": 5.57, "neighbours": 4, "J_meV": 13.0}, {"pair": "Fe–Fe", "distance_Å": 8.32, "neighbours": 2, "J_meV": 1.2}, {"pair": "Fe–Fe", "distance_Å": 8.37, "neighbours": 4, "J_meV": -0.8}, {"pair": "Fe–Fe", "distance_Å": 8.84, "neighbours": 2, "J_meV": 1.3}, {"pair": "Fe–Fe", "distance_Å": 9.42, "neighbours": 4, "J_meV": 2.1}, {"pair": "Fe–Fe", "distance_Å": 10.01, "neighbours": 8, "J_meV": 0.6}]}, "ground_state": {"method": "r²SCAN", "program": "dft", "energy_above_hull_meV_per_atom": 108, "magnetic_order": "ferromagnetic"}, "notes_on_the_results": {"notes": ["In this calculation it is a metal. The moments on La1 (0.33 μB) and La2 (0.11 μB) count as induced, and not as spins. Induced moments are by Hirshfeld's partitioning.", "All of one atom's couplings add up to: Fe +87.9 meV. The model fades them out between 12 and 24 Å, and each sum is of the faded ones, though the chief couplings are given whole.", "In the model this order is stable against every small turn, so no spiral, canting or other order lies lower.", "The magnons are from linear spin-wave theory without anisotropy, and the stiffness D of ħω = Dq² is 549 meV Å², the geometric mean of three principal values that run from 410 to 860. That is an exchange stiffness A of 2.2 pJ/m. But the long waves depend too much on distant couplings for that to be given as a value. The higher magnons would be broadened by the electrons' spin flips.", "The response is on a k-mesh of 648 points, with a smearing of 0.1 eV.", "A metal's distant couplings converge slowly. In our test on 142 metals of up to 16 atoms, by the force theorem, a k-mesh 1.5 times as fine, with the couplings faded out by 36 Å, changed the mean-field temperature by a median 1%. It changed those stiffnesses and magnon speeds that we would give as values by a median 3%, and one in ten by over 14%, and it reversed the order's stability against small turns in 9 of the metals."]}, "run_times": {"this_property": ["r²SCAN single point (8 atoms, 80 k-points, spin-polarised, light settings): 25 s on 4 vCPUs (Intel Xeon).", "r²SCAN single point with exchange couplings (8 atoms, 648 k-points, spin-polarised): 13 min on 16 vCPUs (Intel Xeon).", "UppASD, classical Heisenberg Monte Carlo temperature scan with the model's ground state and spin waves (1 spin and 157 couplings per cell, supercells of some thousands of spins): 2.3 min on 2 vCPUs (AMD EPYC).", "Together these used 3.5 vCPU-hours."]}}